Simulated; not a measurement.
{"material": "amorphous Hf₇₉Zr₂₁ oxide", "family": "amorphous high-κ oxides", "design": {"base": "Hf", "second": "Zr", "second_percent": 21, "third": null, "third_percent": 0, "fourth": null, "fourth_percent": 0, "nitrogen": 0}, "nominal_atomic_percent": {"Hf": 26.33, "O": 66.67, "Zr": 7.0}, "method": "The learned potential PET-MAD-S 1.6 cooled 6 melts of about 100 atoms (starting temperature 4000 to 4400 K) at 88 to 290 K/ps, with its pressure corrected to DFT's, to 45% of their starting temperature, and then to 300 K in a few ps. r²SCAN+rVV10 then relaxed each glass's atoms and volume at 0 K. Springs kept the hot anions from pairing. So fast a quench leaves more disorder than a real glass has, and the composition may really crystallise or unmix. VASP then calculated the cells in r²SCAN+rVV10 at one k-point, without spin. A cell counts as relaxed if no force is over 0.15 eV/Å. A learned potential proposes how the ions follow a strain or a field, and directions in which it slides are pinned. That can leave one cell's modulus a fifth too high. The moduli are Voigt's averages, an upper bound. Neighbours are counted within 1.32 times the cation's usual distance to its three nearest anions, and their means are over the cations. The mean bond length averages each kind of bond's median. The formation energy is from the elements' crystals and molecules, whose runs had their own cutoff and k-meshes, with no correction. The electrons' responses are plain r²SCAN's. The spectrum is of independent electrons on a finer mesh, with the empty bands raised by HSE06's shift. Tauc's line is fitted where α is 30,000 to 200,000 per cm, and no gap is given where it ends well below the cells' lowest transitions. The index is at 633 nm, from ε∞ in a finite field, with that spectrum's dispersion.", "check_against_measurements": {"summary": "Against measurements on dense films and bulk glasses of oxides and oxynitrides, this method's mean error, and its root-mean-square error in a change, were: density 1% low and 5% (45 cases); Young's modulus 18% low and 21% (29 cases); index 1% high and 3% (34 cases); dielectric constant κ 3% low and 37% (76 cases); Tauc gap 13% low and 23% (31 cases, and 1 with no value). Over amorphous materials of all sorts, they were 1% high and 2% for 50 bond lengths, and 1% high and 13% for 53 coordination numbers. No formation energy or thermal conductivity was compared.", "properties": {"density": {"bar": "met", "least_change_taken_as_resolved": "12%"}, "Young's modulus": {"bar": "missed, with an error in a change of 21% (23% among films), against a bar of 11% and 64% for predicting no change", "least_change_taken_as_resolved": "26%"}, "refractive index": {"bar": "missed, with an error in a change of 4.1% among films, against a bar of 3.5% and 19% for predicting no change", "least_change_taken_as_resolved": "7%"}, "dielectric constant κ": {"bar": "missed, with an error in a change of 37% (45% among films), against a bar of 15% and 90% for predicting no change", "least_change_taken_as_resolved": "57%"}, "Tauc gap": {"bar": "missed, with an error in a change of 23%, against a bar of 9% and 39% for predicting no change", "least_change_taken_as_resolved": "26%"}, "mean bond length": {"bar": "missed, with an error in a change of 2.7% among films, against a bar of 2% and 22% for predicting no change", "least_change_taken_as_resolved": "4%"}, "mean coordination number": {"bar": "missed, with an error in a change of 13% (15% among films), against a bar of 10% and 69% for predicting no change", "least_change_taken_as_resolved": "17%"}}}, "density_g_per_cm3": {"mean": 8.563, "standard_error": 0.067, "cells": 6}, "youngs_modulus_gpa": {"mean": 149.203, "standard_error": 6.523, "cells": 6}, "refractive_index": {"mean": 2.108, "standard_error": 0.006, "cells": 4}, "static_dielectric_constant": {"mean": 19.028, "standard_error": 0.405, "cells": 4}, "tauc_gap_ev": {"mean": 5.304, "standard_error": 0.083, "cells": 4}, "mean_coordination": {"mean": 6.467, "standard_error": 0.035, "cells": 6}, "mean_bond_length_angstrom": {"mean": 2.116, "standard_error": 0.002, "cells": 6}, "formation_energy_ev_per_atom": {"mean": -3.708, "standard_error": 0.006, "cells": 6}, "reuss_lower_bound_on_youngs_modulus_gpa": 121.564, "neighbours": {"Hf": {"O": {"number": 6.452, "median_distance_angstrom": 2.11}}, "O": {"Hf": {"number": 2.545, "median_distance_angstrom": 2.11}, "Zr": {"number": 0.688, "median_distance_angstrom": 2.138}}, "Zr": {"O": {"number": 6.524, "median_distance_angstrom": 2.138}}}, "spectrum": {"note": "Near and below the gap it includes the defect states that so fast a quench leaves.", "photon_energy_ev": [4.3, 4.8, 5.3, 5.8, 6.3, 6.8, 7.3, 7.8, 8.3], "epsilon_2": [0.0, 0.0, 0.044, 0.354, 1.282, 2.622, 4.082, 5.067, 5.539]}, "notes_on_the_results": {"remarks": ["1 of the 6 melts showed Bragg peaks at first, and ended amorphous only when cooled again, faster.", "HSE06's highest filled and lowest empty levels at Γ, which may be a defect's, lie 5.02, 5.39, 5.06, 5.14 eV apart in the cells. It puts the six levels on each side of the gap 1.12 eV further apart, on average, than r²SCAN does.", "Tauc's line is fitted to the cells' mean r²SCAN spectrum of independent electrons, raised by that much, where α is 30,000 to 200,000 cm⁻¹. α first reaches 10,000 cm⁻¹ at 5.45 eV and 100,000 cm⁻¹ at 6.15 eV.", "The cells' own indices are 2.123, 2.092, 2.108, 2.111, and those cells' mean density is 8.571 g/cm³."]}, "run_times": ["melt and quench on the learned potential PET-MAD-S 1.6 (with VASP's single points, to correct its pressure), 6 runs (99 to 102 atoms): 3,876 to 9,460 s each on 4 vCPUs (AMD EPYC, Intel Xeon).", "r²SCAN+rVV10 relaxation in VASP, 6 runs (99 to 102 atoms): 251 to 1,698 s each on 16 vCPUs (AMD EPYC, Intel Xeon).", "r²SCAN response to a field in VASP, 4 runs (99 to 102 atoms): 1,055 to 2,051 s each on 16 vCPUs (AMD EPYC, Intel Xeon).", "r²SCAN+rVV10 force constants in VASP, 4 runs (99 to 102 atoms): 820 to 1,633 s each on 16 vCPUs (AMD EPYC, Intel Xeon).", "r²SCAN+rVV10 elastic constants in VASP, 6 runs (99 to 102 atoms): 1,097 to 1,461 s each on 16 vCPUs (AMD EPYC, Intel Xeon).", "HSE06 levels in VASP, 4 runs (99 to 102 atoms): 182 to 304 s each on 16 vCPUs (AMD EPYC, Intel Xeon).", "r²SCAN optical spectrum in VASP, 4 runs (99 to 102 atoms): 573 to 910 s each on 16 vCPUs (AMD EPYC)."]}